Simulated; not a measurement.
{"series": "Capture at the (+2/+1) level of Si_Hf in Hf₀.₅Zr₀.₅O₂ in hafnia's polar orthorhombic form, with Hf and Zr in alternate (001) planes, alone and with a neighbouring defect", "what_changes": "the neighbour", "about": "These values are gathered from the members' own records, and the series may have further members that aren't given here. A pair of members is compared in the methods that have both. The methods disagree on it if two put it in opposite orders, each by more than any stated margin, and it's otherwise too close to tell if one is within that margin. Signs are counted likewise. A percentage is null where the mean size is within the margin. Agreement between methods doesn't show that they're right.", "quantities": [{"quantity": "the level above the valence band, in eV", "methods_and_checks": ["DFT, in supercells of 120 to 224 sites, with the screened hybrid HSE06, r²SCAN with 1/ε∞ of exact exchange (DD-r²SCAN), the middle-range hybrid HISS and plain r²SCAN. Each has its own band edges and its own curves, along the line between the two charges' minima. A small v is a vacancy. HSE06's levels passed their lab check, missing 55 measured ones, mostly in Si, Ge and GaN, by 0.13 eV on average (10% of the gap), while HISS's and r²SCAN's failed it. HSE06's differences within a host missed by 0.14 eV, nearly their own mean size, its only three in oxides were about 0.4 eV too shallow, and no gate oxide or silicon nitride was checked."], "members": [{"member": "Si_Hf–v_O", "note": "It lies on site 2 of O's 4 kinds (2 Hf and 1 Zr at a mean 2.11 Å in the crystal). +1 is never the stable charge.", "HSE06": 4.21, "DD-r²SCAN": 4.53, "HISS": 4.84, "r²SCAN": 3.38}, {"member": "N_O–Si_Hf", "note": "It lies on site 3 of O's 4 kinds (2 Hf and 2 Zr at a mean 2.19 Å in the crystal). +1 is never the stable charge. Its own record has further notes. In N_O–Si_Hf(+2), N has left its site. In N_O–Si_Hf(+1), N has left its site.", "HSE06": 2.44, "DD-r²SCAN": 2.85, "HISS": 3.06, "r²SCAN": 1.65}, {"member": "Al_Hf–Si_Hf", "note": "Its own record has further notes. The search for starts, in HSE06 or r²SCAN, met a state well under its own lowest Al_Hf–Si_Hf(+2), at this charge or another, in which the host had rearranged further or another defect had formed. That state wasn't taken as a start. The search for starts, in HSE06 or r²SCAN, met a state well under its own lowest Al_Hf–Si_Hf(+1), at this charge or another, in which the host had rearranged further or another defect had formed. That state wasn't taken as a start.", "HSE06": 0.67, "DD-r²SCAN": 1.04, "HISS": 1.15, "r²SCAN": 0.06}, {"member": "Al_Zr–Si_Hf", "note": "Its own record has further notes. The search for starts, in HSE06 or r²SCAN, met a state well under its own lowest Al_Zr–Si_Hf(+2), at this charge or another, in which the host had rearranged further or another defect had formed. That state wasn't taken as a start. The search for starts, in HSE06 or r²SCAN, met a state well under its own lowest Al_Zr–Si_Hf(+1), at this charge or another, in which the host had rearranged further or another defect had formed. That state wasn't taken as a start.", "HSE06": 0.79, "DD-r²SCAN": 1.23, "HISS": 1.36, "r²SCAN": 0.09}, {"member": "Ga_Hf–Si_Hf", "note": "Its own record has further notes. It's outside the gap in r²SCAN. The search for starts, in HSE06 or r²SCAN, met a state well under its own lowest Ga_Hf–Si_Hf(+2), at this charge or another, in which the host had rearranged further or another defect had formed. That state wasn't taken as a start. The search for starts, in HSE06 or r²SCAN, met a state well under its own lowest Ga_Hf–Si_Hf(+1), at this charge or another, in which the host had rearranged further or another defect had formed. That state wasn't taken as a start.", "HSE06": 0.59, "DD-r²SCAN": 0.99, "HISS": 1.09, "r²SCAN": 0.0}, {"member": "La_Hf–Si_Hf", "note": "Its own record has further notes. It's outside the gap in r²SCAN. The search for starts, in HSE06 or r²SCAN, met a state well under its own lowest La_Hf–Si_Hf(+2), at this charge or another, in which the host had rearranged further or another defect had formed. That state wasn't taken as a start. The search for starts, in HSE06 or r²SCAN, met a state well under its own lowest La_Hf–Si_Hf(+1), at this charge or another, in which the host had rearranged further or another defect had formed. That state wasn't taken as a start.", "HSE06": 0.47, "DD-r²SCAN": 0.86, "HISS": 0.93, "r²SCAN": -0.11}, {"member": "La_Zr–Si_Hf", "note": "Its own record has further notes. It's outside the gap in r²SCAN. The search for starts, in HSE06 or r²SCAN, met a state well under its own lowest La_Zr–Si_Hf(+2), at this charge or another, in which the host had rearranged further or another defect had formed. That state wasn't taken as a start. The search for starts, in HSE06 or r²SCAN, met a state well under its own lowest La_Zr–Si_Hf(+1), at this charge or another, in which the host had rearranged further or another defect had formed. That state wasn't taken as a start.", "DD-r²SCAN": 0.85, "HISS": 0.94, "r²SCAN": -0.15}, {"member": "Si_Hf–W_Hf", "HSE06": 3.28, "DD-r²SCAN": 3.55, "HISS": 3.64, "r²SCAN": 2.67}]}, {"quantity": "the mean of the two charges' relaxation energies, in eV", "methods_and_checks": ["DFT, in supercells of 120 to 224 sites, with the screened hybrid HSE06, r²SCAN with 1/ε∞ of exact exchange (DD-r²SCAN), the middle-range hybrid HISS and plain r²SCAN. Each has its own band edges and its own curves, along the line between the two charges' minima. A small v is a vacancy. These missed their lab check: 20 in HSE06, mostly in GaN, were too large by 0.17 eV on average (53% of their mean), as an offset and not a factor, though changes within a host were good to 28%."], "members": [{"member": "Si_Hf–v_O", "note": "It lies on site 2 of O's 4 kinds (2 Hf and 1 Zr at a mean 2.11 Å in the crystal). +1 is never the stable charge. r²SCAN's rests on an extended curve.", "HSE06": 1.21, "DD-r²SCAN": 1.27, "HISS": 1.33, "r²SCAN": 1.12}, {"member": "N_O–Si_Hf", "note": "It lies on site 3 of O's 4 kinds (2 Hf and 2 Zr at a mean 2.19 Å in the crystal). +1 is never the stable charge. Its own record has further notes. In N_O–Si_Hf(+2), N has left its site. In N_O–Si_Hf(+1), N has left its site.", "HSE06": 1.56, "DD-r²SCAN": 1.62, "HISS": 1.7, "r²SCAN": 1.42}, {"member": "Al_Hf–Si_Hf", "note": "Its own record has further notes. HSE06's, DD-r²SCAN's and r²SCAN's rest on an extended curve.", "HSE06": 1.41, "DD-r²SCAN": 1.48, "HISS": 1.6, "r²SCAN": 1.03}, {"member": "Al_Zr–Si_Hf", "note": "Its own record has further notes. HSE06's, DD-r²SCAN's and r²SCAN's rest on an extended curve.", "HSE06": 1.42, "DD-r²SCAN": 1.52, "HISS": 1.64, "r²SCAN": 1.03}, {"member": "Ga_Hf–Si_Hf", "note": "Its own record has further notes. HSE06's, DD-r²SCAN's, HISS's and r²SCAN's rest on an extended curve.", "HSE06": 1.25, "DD-r²SCAN": 1.37, "HISS": 1.53}, {"member": "La_Hf–Si_Hf", "note": "Its own record has further notes. HSE06's and DD-r²SCAN's rest on an extended curve.", "HSE06": 1.15, "DD-r²SCAN": 1.25, "HISS": 1.36}, {"member": "La_Zr–Si_Hf", "note": "Its own record has further notes. HSE06's and r²SCAN's rest on an extended curve.", "HSE06": 1.12, "DD-r²SCAN": 1.11, "HISS": 1.21, "r²SCAN": 0.66}, {"member": "Si_Hf–W_Hf", "HSE06": 0.98, "DD-r²SCAN": 1.02, "HISS": 1.08, "r²SCAN": 0.88}]}, {"quantity": "the classical barrier to capturing an electron, in eV, where the level is in the gap and the curves give one under 2.5", "methods_and_checks": ["DFT, in supercells of 120 to 224 sites, with the screened hybrid HSE06, r²SCAN with 1/ε∞ of exact exchange (DD-r²SCAN), the middle-range hybrid HISS and plain r²SCAN. Each has its own band edges and its own curves, along the line between the two charges' minima. A small v is a vacancy. These missed their lab check: half of 16 in HSE06 were 0.12 to 2.3 eV where the measured activation energy is under 0.09, so a high one doesn't show that the real capture is slow."], "members": [{"member": "Si_Hf–v_O", "note": "It lies on site 2 of O's 4 kinds (2 Hf and 1 Zr at a mean 2.11 Å in the crystal). +1 is never the stable charge. HSE06's, DD-r²SCAN's, HISS's and r²SCAN's rest on an extended curve.", "HSE06": 0.02, "DD-r²SCAN": 0.08, "HISS": 0.03, "r²SCAN": 0.0}, {"member": "N_O–Si_Hf", "note": "It lies on site 3 of O's 4 kinds (2 Hf and 2 Zr at a mean 2.19 Å in the crystal). +1 is never the stable charge. Its own record has further notes. In N_O–Si_Hf(+2), N has left its site. In N_O–Si_Hf(+1), N has left its site."}, {"member": "Al_Hf–Si_Hf", "note": "Its own record has further notes. HSE06's rests on an extended curve."}, {"member": "Al_Zr–Si_Hf", "note": "Its own record has further notes. HSE06's rests on an extended curve."}, {"member": "Ga_Hf–Si_Hf", "note": "Its own record has further notes. HSE06's is over 2.5."}, {"member": "La_Hf–Si_Hf", "note": "Its own record has further notes. HSE06's is over 2.5."}, {"member": "La_Zr–Si_Hf", "note": "Its own record has further notes. HSE06's is over 2.5."}, {"member": "Si_Hf–W_Hf", "note": "HSE06's, DD-r²SCAN's and HISS's rest on an extended curve.", "HSE06": 0.49, "DD-r²SCAN": 0.8, "r²SCAN": 0.27}]}, {"quantity": "the classical barrier to capturing a hole, in eV, where the level is in the gap and the curves give one under 2.5", "methods_and_checks": ["DFT, in supercells of 120 to 224 sites, with the screened hybrid HSE06, r²SCAN with 1/ε∞ of exact exchange (DD-r²SCAN), the middle-range hybrid HISS and plain r²SCAN. Each has its own band edges and its own curves, along the line between the two charges' minima. A small v is a vacancy. These missed their lab check: half of 16 in HSE06 were 0.12 to 2.3 eV where the measured activation energy is under 0.09, so a high one doesn't show that the real capture is slow."], "members": [{"member": "Si_Hf–v_O", "note": "It lies on site 2 of O's 4 kinds (2 Hf and 1 Zr at a mean 2.11 Å in the crystal). +1 is never the stable charge."}, {"member": "N_O–Si_Hf", "note": "It lies on site 3 of O's 4 kinds (2 Hf and 2 Zr at a mean 2.19 Å in the crystal). +1 is never the stable charge. Its own record has further notes. In N_O–Si_Hf(+2), N has left its site. In N_O–Si_Hf(+1), N has left its site. DD-r²SCAN's, HISS's and r²SCAN's rest on an extended curve.", "r²SCAN": 0.02}, {"member": "Al_Hf–Si_Hf", "note": "Its own record has further notes. HSE06's, DD-r²SCAN's, HISS's and r²SCAN's rest on an extended curve.", "HSE06": 0.08, "DD-r²SCAN": 0.02, "HISS": 0.04}, {"member": "Al_Zr–Si_Hf", "note": "Its own record has further notes. HSE06's, DD-r²SCAN's and r²SCAN's rest on an extended curve.", "HSE06": 0.07, "DD-r²SCAN": 0.01, "HISS": 0.02}, {"member": "Ga_Hf–Si_Hf", "note": "Its own record has further notes. HSE06's, DD-r²SCAN's and HISS's rest on an extended curve.", "HSE06": 0.08, "DD-r²SCAN": 0.02, "HISS": 0.03}, {"member": "La_Hf–Si_Hf", "note": "Its own record has further notes. DD-r²SCAN's and HISS's rest on an extended curve.", "HSE06": 0.09, "DD-r²SCAN": 0.02, "HISS": 0.03}, {"member": "La_Zr–Si_Hf", "note": "Its own record has further notes. HSE06's rests on an extended curve.", "HSE06": 0.09, "DD-r²SCAN": 0.01, "HISS": 0.01}, {"member": "Si_Hf–W_Hf", "HSE06": 1.63, "DD-r²SCAN": 1.92, "HISS": 1.83, "r²SCAN": 1.06}]}]}